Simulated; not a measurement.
{"formula": "YAg3Te3", "space_group": "R-3", "property": "phonon spectrum", "method": {"name": "harmonic phonons by finite displacements in r²SCAN+rVV10", "program": "The DFT code for the forces and phonopy 4.13 for the interpolation, with our own scripts for the force constants and sums", "known_error": "In our tests of r²SCAN on insulators without moments, the highest optical frequency at Γ, without any longitudinal shift, was typically 1.3% from the measured one (91 crystals) and the entropy at 298 K 1.2% (62), with nine in ten within about 6 and 4%, but one soft polar mode was 30% too low."}, "notes": ["The force constants are from frozen waves at 4 distinct wavevectors, on a superlattice that is at least 15 Å across.", "The LO–TO splitting is from Born charges and ε∞ found by perturbation theory with r²SCAN.", "The optical frequencies at Γ are without the shift of the longitudinal modes.", "The sums over the modes are given whether or not the crystal survives to each temperature, and leave out anharmonicity and thermal expansion.", "An instability between the calculated wavevectors could be missed, as could a weak one to a uniform strain.", "The Debye temperature is that of a Debye spectrum with the same mean frequency, and can lie far from the usual one, which rests on the sound waves.", "The dispersion's lines are in the reciprocal axes of the conventional cell, and run from Γ up to the wave that doubles the primitive cell. A point with * is interpolated, which is least sure for the lowest branches, and can make a real mode imaginary. At ζ = 0 the longitudinal modes have their shift for that direction.", "Wavevectors q are in the reciprocal axes of the conventional cell.", "The values leave out spin–orbit coupling.", "The remaining notes are on the crystal's structure and ground state.", "r²SCAN+rVV10 puts Cu's and Ag's filled d levels too high, so such a compound's gap is typically 0.6 to 1.1 eV too narrow, and can close.", "With spin–orbit coupling a gap in r²SCAN+rVV10 is usually too narrow, so it needn't be nearer the real one than the gap without."], "values": {"has_imaginary_modes": false, "highest_frequency_cm-1": 175, "optical_frequencies_at_gamma_cm-1": [33, 33, 34, 41, 51, 51, 52, 53, 53, 58, 61, 61, 64, 64, 76, 81, 81, 90, 97, 97, 102, 118, 118, 123, 123, 125, 130, 135, 135, 135, 135, 140, 140, 142, 142, 143, 149, 157, 157], "highest_longitudinal_frequency_at_gamma_cm-1": 173, "frequencies_at_zone_boundary_cm-1": {"q = (1/2, 0, 1/2)": [26, 26, 29, 31, 36, 37, 44, 46, 50, 52, 52, 54, 57, 62, 64, 65, 71, 72, 80, 87, 90, 94, 99, 102, 117, 119, 121, 122, 123, 132, 133, 134, 135, 137, 139, 140, 140, 142, 146, 151, 157, 170], "q = (0, 0, 3/2)": [26, 26, 29, 37, 37, 40, 48, 48, 48, 54, 54, 54, 57, 57, 59, 59, 69, 77, 79, 89, 89, 104, 104, 104, 110, 110, 120, 126, 126, 128, 134, 134, 136, 139, 140, 140, 143, 143, 143, 154, 154, 175], "q = (0, 1/2, 1)": [26, 28, 32, 35, 38, 41, 43, 44, 46, 48, 52, 56, 57, 62, 63, 67, 70, 74, 80, 87, 92, 100, 101, 101, 114, 116, 118, 126, 128, 128, 133, 134, 137, 137, 138, 139, 142, 145, 148, 148, 162, 164]}, "dispersion_cm-1": {"(ζ, 0, 0)": {"ζ = 0": [0, 0, 0, 33, 33, 34, 41, 51, 52, 52, 53, 53, 58, 61, 61, 64, 66, 76, 81, 81, 90, 97, 97, 102, 118, 118, 123, 124, 125, 130, 135, 135, 135, 137, 140, 140, 142, 143, 149, 157, 157, 172], "ζ = 3/4*": [23, 26, 31, 33, 37, 39, 41, 44, 51, 52, 54, 55, 57, 59, 61, 66, 67, 75, 83, 85, 91, 97, 99, 106, 112, 116, 120, 122, 124, 132, 133, 134, 136, 138, 139, 140, 142, 143, 148, 156, 157, 166], "ζ = 3/2": [26, 28, 32, 35, 38, 41, 43, 44, 46, 48, 52, 56, 57, 62, 63, 67, 70, 74, 80, 87, 92, 100, 101, 101, 114, 116, 118, 126, 128, 128, 133, 134, 137, 137, 138, 139, 142, 145, 148, 148, 162, 164]}, "(ζ, ζ, 0)": {"ζ = 0": [0, 0, 0, 33, 33, 34, 41, 51, 52, 52, 53, 53, 58, 61, 61, 64, 66, 76, 81, 81, 90, 97, 97, 102, 118, 118, 123, 124, 125, 130, 135, 135, 135, 137, 140, 140, 142, 143, 149, 157, 157, 172], "ζ = 1/3*": [22, 25, 30, 35, 36, 39, 43, 44, 48, 51, 52, 54, 57, 62, 65, 66, 69, 71, 81, 89, 94, 98, 100, 104, 112, 119, 121, 122, 127, 130, 132, 135, 135, 137, 137, 139, 141, 142, 143, 151, 160, 168], "ζ = 1/2": [26, 28, 32, 35, 38, 41, 43, 44, 46, 48, 52, 56, 57, 62, 63, 67, 70, 74, 80, 87, 92, 100, 101, 101, 114, 116, 118, 126, 128, 128, 133, 134, 137, 137, 138, 139, 142, 145, 148, 148, 162, 164]}, "(0, 0, ζ)": {"ζ = 0": [0, 0, 0, 33, 33, 34, 41, 51, 51, 52, 53, 53, 58, 61, 61, 64, 64, 76, 81, 81, 90, 97, 97, 103, 118, 118, 123, 123, 125, 133, 135, 135, 135, 140, 140, 141, 142, 142, 143, 157, 157, 173], "ζ = 3/4*": [16, 16, 30, 36, 38, 38, 43, 47, 47, 49, 53, 53, 58, 58, 62, 65, 65, 76, 82, 82, 86, 101, 101, 104, 114, 114, 123, 125, 125, 130, 134, 134, 137, 140, 140, 140, 143, 143, 143, 156, 156, 174], "ζ = 3/2": [26, 26, 29, 37, 37, 40, 48, 48, 48, 54, 54, 54, 57, 57, 59, 59, 69, 77, 79, 89, 89, 104, 104, 104, 110, 110, 120, 126, 126, 128, 134, 134, 136, 139, 140, 140, 143, 143, 143, 154, 154, 175]}}, "density_of_states": {"bin_width_cm-1": 10, "percent_of_modes": [0, 1, 5, 8, 9, 10, 8, 3, 5, 5, 3, 5, 7, 15, 9, 4, 2, 0]}, "mean_frequency_cm-1": 93, "mean_frequency_by_element_cm-1": {"Ag": 73, "Y": 115, "Te": 105}, "debye_temperature_of_the_mean_frequency_K": 178, "widest_gap_cm-1": 0, "zero_point_energy_meV_per_atom": 17.2, "vibrational_free_energy_meV_per_atom": {"50 K": 15, "100 K": 6, "200 K": -27, "298 K": -72, "600 K": -255, "1000 K": -557}, "vibrational_entropy_J_per_K_mol_atoms": {"50 K": 10.7, "100 K": 23.3, "200 K": 39.1, "298 K": 48.7, "600 K": 66.0, "1000 K": 78.7}, "isochoric_heat_capacity_J_per_K_mol_atoms": {"50 K": 14.5, "100 K": 21.1, "200 K": 23.9, "298 K": 24.4, "600 K": 24.8, "1000 K": 24.9}, "isochoric_specific_heat_at_298_K_J_per_g_K": 0.215, "mean_on_site_force_constant_N_per_m": {"Ag": 42, "Y": 79, "Te": 95}, "rms_displacement_along_one_axis_at_298_K_Å": {"Ag": 0.17, "Y": 0.126, "Te": 0.123}, "rms_displacement_along_one_axis_at_0_K_Å": {"Ag": 0.053, "Y": 0.046, "Te": 0.041}, "rms_displacement_by_axis_at_298_K_Å": {"Ag": {"c": 0.154, "perpendicular to c": 0.178}, "Y": {"c": 0.134, "perpendicular to c": 0.122}, "Te": {"c": 0.125, "perpendicular to c": 0.123}}}, "structure": {"cell": {"a": 7.726, "c": 21.998}, "sites": [["Ag", "18f", 0.0058, 0.3626, 0.3693], ["Y", "6c", 0, 0, 0.1677], ["Te", "18f", 0.0007, 0.3187, 0.5734]], "relaxed_in": "r²SCAN+rVV10", "starting_structure": "a calculated one from the Open Quantum Materials Database"}, "ground_state": {"method": "r²SCAN+rVV10", "program": "dft", "energy_above_hull_meV_per_atom": 11, "magnetic_order": "none"}, "notes_on_the_results": {"notes": ["The zone's boundary is listed only where a wave doubles the cell. The softest mode there has 67% of its kinetic energy on Ag and 27% on Te, and moves the atoms mostly perpendicular to c. Ag moves furthest.", "The spectrum has no gap wider than 6 cm⁻¹."]}, "run_times": {"this_property": ["r²SCAN+rVV10 single point (14 atoms, 4×4×4 k-mesh): 19 s on 4 vCPUs (AMD EPYC).", "r²SCAN+rVV10 single point, 63 runs: from 13 s (14 atoms, 4×4×4 k-mesh) to 44 s (28 atoms, 32 k-points) on 16 vCPUs (AMD EPYC), summing to 32 min.", "r²SCAN DFPT permittivity and Born charges with their ground state (14 atoms, 4×4×4 k-mesh, further k-points of its own for the field's response): 1.8 min on 16 vCPUs (AMD EPYC).", "phonopy, phonon spectrum and thermal properties from given force constants (14 atoms): 7 s on 4 vCPUs (Intel Xeon).", "phonopy, phonon density of states from given force constants (14 atoms): 5 s on 4 vCPUs (Intel Xeon).", "phonopy, phonon dispersion from given force constants (14 atoms): 2 s on 4 vCPUs (Intel Xeon).", "Together these used 9.0 vCPU-hours."]}}